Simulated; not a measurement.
{"formula": "BaBiO(BO3)", "space_group": "Pnma", "property": "dielectric response", "method": {"name": "r²SCAN perturbation theory, at 0 K", "program": "dft", "known_error": "In our tests of r²SCAN on salts of Pb or Bi, without spin–orbit coupling, the static permittivity was typically 17% from the measured one and up to 68% (12 crystals), and no electronic permittivity under 10 was compared with a measurement."}, "notes": ["The indices and the reflectance, at normal incidence, hold well below the gap and above the vibrations, and the polarisability is by Clausius and Mossotti's relation. A single permittivity is a mean over directions, and the single index and the reflectance follow from the mean electronic permittivity. The principal indices are listed lowest first, and the birefringence is their spread.", "Tensors have x along a and y in the plane of a and b, and a Born tensor is that of the atom at its site's listed position, with a row for each direction of the field. An element's sites are numbered in the structure's order.", "The listed frequencies are harmonic, at Γ and transverse, with each degenerate set given once. Stability away from Γ wasn't calculated.", "The remaining notes are on the crystal's structure and ground state.", "With spin–orbit coupling a gap in r²SCAN is usually too narrow, so it needn't be nearer the real one than the gap without."], "values": {"static_permittivity": 15.8, "electronic_permittivity": 3.83, "ionic_permittivity": 11.9, "refractive_index": 1.96, "principal_refractive_indices": [1.884, 1.886, 2.091], "birefringence": 0.207, "reflectance_below_the_gap": 0.105, "electronic_polarisability_Å3_per_formula_unit": 12.5, "static_permittivity_tensor": [[8.09, 0, 0], [0, 30.2, 0], [0, 0, 8.93]], "electronic_permittivity_tensor": [[3.55, 0, 0], [0, 4.37, 0], [0, 0, 3.56]], "born_charges_e": [{"site": "Ba", "mean": 2.74, "tensor": [[2.74, 0, 0.13], [0, 2.54, 0], [0.17, 0, 2.94]]}, {"site": "Bi", "mean": 3.44, "tensor": [[2.67, 0, 0.27], [0, 4.88, 0], [0.39, 0, 2.78]]}, {"site": "B", "mean": 1.92, "tensor": [[0.77, 0, 0.14], [0, 3.32, 0], [0.06, 0, 1.66]]}, {"site": "O1", "mean": -2.2, "tensor": [[-1.34, 0, -0.1], [0, -3.28, 0], [-0.04, 0, -1.97]]}, {"site": "O2", "mean": -1.96, "tensor": [[-2.51, 0, 0.1], [0, -1.77, 0], [-0.28, 0, -1.61]]}, {"site": "O3", "mean": -1.97, "tensor": [[-1.17, 0.11, -0.09], [-0.02, -2.84, 0.05], [0.07, 0.02, -1.9]]}], "infrared_active_frequencies_cm-1": [58, 67, 87, 93, 105, 120, 129, 132, 173, 178, 182, 203, 207, 231, 255, 255, 324, 325, 330, 589, 594, 596, 620, 627, 715, 716, 920, 923, 1228, 1260, 1300], "permittivity_that_each_adds": [0.0, 0.04, 0.19, 0.04, 0.2, 0.64, 0.06, 7.49, 0.28, 0.32, 0.25, 0.14, 0.17, 0.9, 0.08, 0.32, 0.14, 0.09, 0.01, 0.07, 0.03, 0.17, 0.0, 0.03, 0.04, 0.0, 0.0, 0.0, 0.06, 0.0, 0.15], "other_optical_frequencies_cm-1": [46, 49, 52, 53, 57, 66, 75, 84, 84, 84, 96, 119, 127, 134, 141, 144, 145, 151, 179, 185, 189, 191, 201, 219, 227, 250, 266, 281, 281, 292, 299, 325, 331, 332, 589, 589, 590, 590, 602, 623, 636, 721, 726, 921, 925, 1224, 1232, 1297, 1298, 1302], "highest_polar_longitudinal_frequency_cm-1": 1372}, "structure": {"cell": {"a": 8.648, "b": 5.15, "c": 9.715}, "sites": [["Ba", "4c", 0.0069, 0.25, 0.184], ["Bi", "4c", 0.1936, 0.25, 0.562], ["B", "4c", 0.2987, 0.25, 0.9429], ["O", "4c", 0.311, 0.25, 0.0853], ["O", "4c", 0.4241, 0.25, 0.5839], ["O", "8d", 0.2066, 0.5141, 0.3771]], "relaxed_in": "r²SCAN", "starting_structure": "a calculated one from the Materials Project"}, "ground_state": {"method": "r²SCAN", "program": "dft", "energy_above_hull_meV_per_atom": 0, "magnetic_order": "none"}, "notes_on_the_results": {"notes": ["Of the 11.9 that the ions add to the mean permittivity, 7.49 comes from the vibration at 132 cm⁻¹ (kinetic energy 79% O). The lowest vibration that adds 0.1 or more is at 87 cm⁻¹ (59% Ba and 40% Bi), and adds 0.19. The polar vibrations' mean frequency, weighted by what each adds and taken over inverse squares, is 143 cm⁻¹.", "The lowest optical vibration's kinetic energy is 72% Bi and 18% Ba, and the highest one's 77% B and 22% O.", "The structure's symmetry forbids piezoelectricity.", "The remaining notes are on the crystal's structure and ground state.", "Without spin–orbit coupling, a wide gap in r²SCAN of an oxide of Bi is typically within about 10% of the measured edge of absorption."]}, "run_times": {"this_property": ["r²SCAN DFPT Γ-point phonons, permittivity and Born charges with their ground state (28 atoms, 24 k-points, further k-points of its own for the field's response): 87 s on 16 vCPUs (AMD EPYC)."]}}